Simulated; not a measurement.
{"formula": "Mn5Fe5Ga2", "space_group": "C2/m", "property": "a calculation that gave no result", "of": {"calculation": "magnetocrystalline anisotropy", "settings": {"functional": "r2SCAN", "self-consistent": false}}, "method": {"name": "magnetocrystalline anisotropy, for the crystal as relaxed in r²SCAN", "program": "dft"}, "notes": ["The remaining notes are on the crystal's structure and ground state.", "r²SCAN puts the magnetic metals Cr, Fe and Co too low in energy beside many of their compounds, so one that has been made can seem unstable, most of all where that element is among its competing phases.", "r²SCAN can give a metal moments that are too large, or that the real one lacks, and can choose the wrong order.", "r²SCAN's large moments on Mn made several metals' volumes over 5% too large in our tests."], "structure": {"cell": {"a": 11.277, "b": 3.847, "c": 8.133, "beta": 117.47}, "sites": [["Mn", "2a", 0, 0, 0], ["Mn", "4i", 0.081, 0, 0.7492], ["Mn", "4i", 0.2475, 0, 0.2526], ["Fe", "2d", 0, 0.5, 0.5], ["Fe", "4i", 0.3313, 0, 1.0032], ["Fe", "4i", 0.4171, 0, 0.7435], ["Ga", "4i", 0.1603, 0, 0.502]], "relaxed_in": "r²SCAN", "starting_structure": "a calculated one from the Alexandria database"}, "ground_state": {"method": "r²SCAN", "program": "dft", "energy_above_hull_meV_per_atom": 103, "magnetic_order": "ferrimagnetic"}, "notes_on_the_results": {"notes": ["The anisotropy is not settled, since the spins' response to spin–orbit coupling comes out unstable. An unstable response may be the method's fault, or the calculated collinear order may be no minimum."]}, "run_times": {"this_calculation": ["r²SCAN single point with force-theorem magnetic anisotropy, stopped by an error, 3 runs (12 atoms, 288 k-points, spin-polarised): 73 s to 3.1 min each on 16 vCPUs (AMD EPYC), summing to 5.6 min."]}}